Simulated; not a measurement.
{"formula": "SrNiPdO4", "space_group": "Imma", "property": "electronic permittivity and Born charges", "method": {"name": "HSE06 perturbation theory, with the ions held, on the structure from r²SCAN+U (U = 2.4 eV on Ni), in its magnetic order", "program": "dft", "known_error": "In our tests of HSE06 on 15 magnetic insulators, beside four in which it gave no value or didn't finish, the electronic permittivity was typically 6% from the measured one, and no crystal's mean error was much over 10%, except in two compounds of Eu, whose values were 20 and 51% too high."}, "notes": ["The indices and the reflectance, at normal incidence, hold well below the gap and above the vibrations, and the polarisability is by Clausius and Mossotti's relation. A single permittivity is a mean over directions, and the single index and the reflectance follow from the mean electronic permittivity. The principal indices are listed lowest first, and the birefringence is their spread.", "Tensors have x along a and y in the plane of a and b, and a Born tensor is that of the atom at its site's listed position, with a row for each direction of the field. An element's sites are numbered in the structure's order.", "The structure's stability wasn't tested in HSE06.", "The remaining notes are on the crystal's structure and ground state.", "In our tests on oxides of divalent Mn or Ni, the gap in r²SCAN with a U was mostly too narrow, by up to 1.8 eV.", "r²SCAN+U can choose the wrong magnetic order, or give one to a crystal that really has none."], "caution": "Some of these results are doubtful; see the notes after them.", "values": {"electronic_permittivity": 5.14, "refractive_index": 2.27, "principal_refractive_indices": [2.002, 2.309, 2.467], "birefringence": 0.465, "reflectance_below_the_gap": 0.15, "electronic_polarisability_Å3_per_formula_unit": 12.6, "electronic_permittivity_tensor": [[4.01, 0, 0], [0, 6.09, 0], [0, 0, 5.33]], "born_charges_e": [{"site": "Sr", "mean": 2.66, "tensor": [[2.76, 0, 0], [0, 2.33, 0], [0, 0, 2.9]]}, {"site": "Ni", "mean": 2.09, "tensor": [[2.22, 0, 1.26], [0, 1.8, 0], [1.64, 0, 2.25]]}, {"site": "Pd", "mean": 3.08, "tensor": [[1.24, 0, 0], [0, 5.18, 1.5], [0, 0.85, 2.82]]}, {"site": "O1", "mean": -1.93, "tensor": [[-1.35, 0, 0], [0, -1.59, -0.34], [0, 0.08, -2.86]]}, {"site": "O2", "mean": -1.99, "tensor": [[-1.76, 0, 0.06], [0, -3.07, 0], [-0.19, 0, -1.13]]}]}, "structure": {"cell": {"a": 6.095, "b": 6.147, "c": 9.713}, "sites": [["Sr", "4e", 0, 0.25, 0.6364], ["Ni", "4c", 0.25, 0.25, 0.25], ["Pd", "4a", 0, 0, 0], ["O", "8h", 0, 0.0273, 0.208], ["O", "8i", 0.213, 0.25, 0.0241]], "relaxed_in": "r²SCAN+U (U = 2.4 eV on Ni)", "starting_structure": "a calculated one from the Alexandria database"}, "ground_state": {"method": "r²SCAN+U", "program": "dft", "energy_above_hull_meV_per_atom": 102, "magnetic_order": "ferromagnetic", "kind_of_order_is_decided_in_this_method": false}, "notes_on_the_results": {"notes": ["Where the gap without exact exchange is narrow or closed, as it is here, HSE06's electronic permittivity can be far off.", "The remaining notes are on the crystal's structure and ground state.", "The magnetic order is undecided, since the lowest states are too close to rank with confidence.", "The gap depends on the order: in r²SCAN+U and on the same k-points, another state, with opposed spins and no net moment, has a gap that is 0.13 eV wider."]}, "run_times": {"this_property": ["HSE06 single point (14 atoms, 48 k-points, spin-polarised): 34 s on 16 vCPUs (AMD EPYC).", "HSE06 DFPT permittivity and Born charges with their ground state (14 atoms, 48 k-points, further k-points of its own for the field's response, spin-polarised): 2.5 min on 32 vCPUs (AMD EPYC).", "Together these used 89 vCPU-minutes."]}}